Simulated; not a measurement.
{"formula": "ScAl3N4", "space_group": "Cm", "property": "dielectric response", "method": {"name": "r²SCAN perturbation theory, at 0 K", "program": "dft", "known_error": "In our tests against measurements, in r²SCAN, electronic permittivities under 5, in transition metals' compounds, were typically 10% off (4 crystals), and static ones under 20 were 4% off (85, mostly measured at room temperature)."}, "notes": ["The indices and the reflectance, at normal incidence, hold well below the gap and above the vibrations, and the polarisability is by Clausius and Mossotti's relation. A single permittivity is a mean over directions, and the single index and the reflectance follow from the mean electronic permittivity. The principal indices are listed lowest first, and the birefringence is their spread.", "Tensors have x along a and y in the plane of a and b, and a Born tensor is that of the atom at its site's listed position, with a row for each direction of the field. An element's sites are numbered in the structure's order.", "The listed frequencies are harmonic, at Γ and transverse, with each degenerate set given once. Stability away from Γ wasn't calculated.", "The static permittivity is for a cell that keeps its shape, so it leaves out any part from a piezoelectric strain.", "The remaining notes are on the crystal's structure and ground state.", "The gap in r²SCAN is typically 20 to 30% too narrow, by our tests."], "caution": "Some of these results are doubtful; see the notes after them.", "structure": {"cell": {"a": 11.564, "b": 3.205, "c": 5.596, "beta": 118.94}, "sites": [["Sc", "2a", 0, 0, 0], ["Al", "2a", 0.2402, 0, 0.8994], ["Al", "2a", 0.4946, 0, 0.4882], ["Al", "2a", 0.7479, 0, 0.4151], ["N", "2a", 0.052, 0, 0.6956], ["N", "2a", 0.3007, 0, 0.2941], ["N", "2a", 0.5628, 0, 0.2479], ["N", "2a", 0.7946, 0, 0.7943]], "relaxed_in": "r²SCAN", "starting_structure": "an ordered model of a disordered alloy, made by putting other elements into a structure from the Materials Project or the Crystallography Open Database and relaxing it with the learned potential PET-OMat"}, "values": {"static_permittivity": 9.64, "electronic_permittivity": 4.81, "ionic_permittivity": 4.83, "refractive_index": 2.19, "principal_refractive_indices": [2.172, 2.187, 2.223], "birefringence": 0.051, "reflectance_below_the_gap": 0.14, "electronic_polarisability_Å3_per_formula_unit": 12.1, "static_permittivity_tensor": [[10.2, 0, 0.93], [0, 9.06, 0], [0.93, 0, 9.7]], "electronic_permittivity_tensor": [[4.82, 0, 0.11], [0, 4.78, 0], [0.11, 0, 4.84]], "born_charges_e": [{"site": "Sc", "mean": 2.96, "tensor": [[2.86, 0, 0.12], [0, 3.11, 0], [0.11, 0, 2.91]]}, {"site": "Al1", "mean": 2.62, "tensor": [[2.79, 0, 0.03], [0, 2.58, 0], [0.02, 0, 2.5]]}, {"site": "Al2", "mean": 2.74, "tensor": [[2.76, 0, 0.01], [0, 2.59, 0], [-0.04, 0, 2.86]]}, {"site": "Al3", "mean": 2.65, "tensor": [[2.69, 0, 0.17], [0, 2.53, 0], [0.21, 0, 2.75]]}, {"site": "N1", "mean": -2.77, "tensor": [[-2.81, 0, 0.07], [0, -2.56, 0], [0.1, 0, -2.93]]}, {"site": "N2", "mean": -2.65, "tensor": [[-2.72, 0, -0.11], [0, -2.52, 0], [-0.19, 0, -2.7]]}, {"site": "N3", "mean": -2.86, "tensor": [[-2.62, 0, -0.06], [0, -3.19, 0], [-0.01, 0, -2.77]]}, {"site": "N4", "mean": -2.7, "tensor": [[-2.95, 0, -0.23], [0, -2.54, 0], [-0.21, 0, -2.62]]}], "infrared_active_frequencies_cm-1": [202, 208, 219, 270, 272, 300, 482, 498, 528, 574, 575, 582, 602, 603, 633, 635, 641, 643, 682, 705, 751], "permittivity_that_each_adds": [0.0, 0.03, 0.0, 0.0, 0.0, 0.0, 0.46, 0.06, 0.03, 1.35, 0.21, 0.35, 0.18, 0.18, 0.34, 0.54, 0.48, 0.44, 0.04, 0.07, 0.05], "other_optical_frequencies_cm-1": [], "highest_polar_longitudinal_frequency_cm-1": 869}, "measured": ["Measured on Sc0.25Al0.75N (alloy, wurtzite, P63mc): static permittivity 22 (film, along c, 300 K, capacitance-voltage)."], "ground_state": {"method": "r²SCAN", "program": "dft", "energy_above_hull_meV_per_atom": 157, "magnetic_order": "none"}, "notes_on_the_results": {"notes": ["The k-mesh may be coarse for the vibrations. It wasn't refined further, since a small error in their forces would change the static permittivity by under 4%.", "Of the 4.83 that the ions add to the mean permittivity, 1.35 comes from the vibration at 574 cm⁻¹ (kinetic energy 50% N and 49% Al), 0.54 from that at 635 cm⁻¹ (79% N and 17% Sc) and 0.48 from that at 641 cm⁻¹ (71% N and 28% Al). The lowest vibration that adds 0.1 or more is at 482 cm⁻¹ (62% Al, 21% Sc and 17% N), and adds 0.46. The polar vibrations' mean frequency, weighted by what each adds and taken over inverse squares, is 588 cm⁻¹. That leaves out those under 482 cm⁻¹, which together add only 0.04.", "The lowest optical vibration's kinetic energy is 47% Sc, 27% Al and 26% N, and the highest one's 95% N."]}, "run_times": {"this_property": ["r²SCAN DFPT Γ-point phonons, permittivity and Born charges with their ground state (8 atoms, 96 k-points, further k-points of its own for the field's response): 12 s on 16 vCPUs (AMD EPYC)."]}}